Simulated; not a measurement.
{"formula": "TlSrBr3", "space_group": "P2_1/m", "property": "orbital make-up of the electronic states", "method": {"name": "r²SCAN+rVV10, with Löwdin's projections of the states", "program": "our DFT code", "known_error": "In our tests on 61 crystals, our DFT code and VASP agreed within 0.05 eV on a centre and 1 point on a share nine times in ten, but another choice of orbitals often changes a share by 10 to 60% of itself, and typically moves a centre by 0.1 eV, or by 0.3 for an early metal's d and 0.7 for a metal's p."}, "notes": ["Our DFT code projects the states on free atoms' orbitals, made orthogonal by Löwdin's method, and our own script averages over energy, so counts and shares are approximate.", "A shell's centre is the mean energy of the middle 80% of its filled states, over all its element's atoms, and its marks are the means around their 10% and 90% points. Its count includes its share of the bonds, so a formally empty shell has one too.", "Energies are from the valence-band top, and states are counted down to −17 eV. A shell may have gaps between its marks, so its centre is a mean and needn't be a level. Weight in a distant band can pull a mark far out, and the centre too.", "The shares of the highest filled and the lowest empty state are means over any states that are degenerate with them. Those within 0.3 eV can differ, since a flatter band nearby can outweigh that state.", "The rest of the states lies in shells that aren't named, such as most elements' outer s, or in no orbital, as between the atoms. Most metals' empty p shells aren't projected on, so their neighbours' counts and shares take in part of that weight.", "The empty d shell of Sr is projected on for the shares, and not for the counts.", "The d shell of Sr is wide enough to take in part of the neighbours' states, so its weight in the filled states can be too high.", "These states are calculated without spin–orbit coupling, which would split Br 4p and Tl 6p.", "The remaining notes are on the crystal's structure and ground state.", "Without spin–orbit coupling, the gap in r²SCAN+rVV10 of a halide of Tl or Pb is typically about 10% too narrow.", "With spin–orbit coupling a gap in r²SCAN+rVV10 is usually too narrow, so it needn't be nearer the real one than the gap without."], "caution": "The crystal's structure or ground state is in some doubt; see the notes after the results.", "structure": {"cell": {"a": 9.145, "b": 4.493, "c": 8.845, "beta": 93.61}, "sites": [["Tl", "2e", 0.2106, 0.25, 0.3822], ["Sr", "2e", 0.3326, 0.25, 0.8424], ["Br", "2e", 0.0324, 0.25, 0.6975], ["Br", "2e", 0.6069, 0.25, 0.3716], ["Br", "2e", 0.6697, 0.25, 0.9189]], "relaxed_in": "r²SCAN+rVV10", "starting_structure": "a calculated one from the Alexandria database"}, "values": {"filled_shells": {"Tl 6s": {"electrons_per_atom": 2.0, "centre_eV": -3.14, "lower_mark_eV": -4.2, "upper_mark_eV": -0.2}, "Tl 6p": {"electrons_per_atom": 0.8, "centre_eV": null, "lower_mark_eV": null, "upper_mark_eV": -0.8}, "Br 4p": {"electrons_per_atom": 5.6, "centre_eV": -1.47, "lower_mark_eV": -2.6, "upper_mark_eV": -0.5}}, "shares_within_0.3_eV_of_the_valence_band_top_percent": {"Br 4p": 71, "Tl 6s": 24, "Sr 4d": 2, "Tl 6p": 2, "the rest": 1}, "shares_within_0.3_eV_of_the_conduction_band_bottom_percent": {"Tl 6p": 57, "Sr 4d": 11, "Br 4p": 5, "the rest": 27}, "shares_of_the_highest_filled_state_percent": {"Br 4p": 72, "Tl 6s": 25, "Tl 6p": 1, "Sr 4d": 1, "the rest": 1}, "shares_of_the_lowest_empty_state_percent": {"Tl 6p": 54, "Sr 4d": 10, "Br 4p": 3, "the rest": 32}}, "ground_state": {"method": "r²SCAN+rVV10", "program": "our DFT code", "energy_above_hull_meV_per_atom": 64, "magnetic_order": "none"}, "notes_on_the_results": {"notes": ["Part of Tl 6p lies far down, among the s bands, which pull its lower mark down to −13.5 eV, and can pull its centre too, which comes out at −3.77 eV, so neither is given as a value.", "The remaining notes are on the crystal's structure and ground state.", "Another structure of this formula, one built by analogy with a form of TlCaBr₃, in space group Cmcm, lies 33 meV per atom below the crystal."]}, "run_times": {"this_property": ["Our DFT code, r²SCAN+rVV10 single point with density of states, 2 runs (10 atoms, 54 k-points, 546-point k-mesh for the density of states): 34 to 42 s each on 16 vCPUs (Intel Xeon).", "Of these, the runs added for the analysis of the shells (methods run: r²SCAN+rVV10) used 9.1 vCPU-minutes.", "Of these, the runs added for the analysis of the band edges (methods run: r²SCAN+rVV10) used 11 vCPU-minutes.", "A calculation may also rest on runs that weren't added for it."]}}